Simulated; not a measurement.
{"formula": "CaTiSiO5", "space_group": "C2/c", "property": "the elastic constants, and the bulk, shear and Young's moduli", "method": {"name": "small strains, starting from the crystal as relaxed in r²SCAN", "program": "VASP 6.6.1", "run_in": "r²SCAN", "as_run": ["VASP strained the relaxed crystal, in r²SCAN."], "by_quantity": ["bulk modulus: r²SCAN, Hill's mean"], "in_general": "The cell is strained slightly along each independent direction, its atoms are relaxed, and the elastic constants are read from the stresses, in the ground state's own method and magnetic order. The moduli are Hill's means for a dense polycrystal at 0 K. They say how a perfect crystal gives at first, and nothing of when it yields or breaks. Our DFT code, VASP or ABINIT gives the forces and stresses, and our own scripts fit the constants to them. Outside our DFT code they also relax the atoms, and they correct VASP's stress for its cutoff."}, "notes": ["VASP strained the relaxed crystal, in r²SCAN."], "values": {"bulk_modulus_in_GPa": 136, "shear_modulus_in_GPa": 76, "Young's_modulus_in_GPa": 192}, "structure": {"cell": {"a": 6.574, "b": 8.695, "c": 7.035, "beta": 113.81}, "sites": [["Ca", "4e", 0, 0.3296, 0.25], ["Ti", "4a", 0, 0, 0], ["Si", "4e", 0, 0.6809, 0.25], ["O", "4e", 0, 0.0702, 0.25], ["O", "8f", 0.1014, 0.2126, 0.6169], ["O", "8f", 0.1854, 0.4353, 0.9102]], "relaxed_in": "r²SCAN", "starting_structure": "a calculated one from the Materials Project"}, "notes_on_the_results": {"notes": ["Elastic constants in GPa (atoms relaxed under strains of about 1%, x along a and y in the plane of a and b): C₁₁ = 208, C₁₂ = 80.6, C₁₃ = 65.2, C₂₂ = 332, C₂₃ = 90.8, C₃₃ = 257, C₄₄ = 54.3, C₅₅ = 106, C₆₆ = 73.0, C₁₅ = 46.8, C₂₅ = 8.3, C₃₅ = −17.6, C₄₆ = 25.4.", "A polycrystal, by Hill's mean: bulk modulus 136 GPa, shear modulus 76.0 GPa, Young's modulus 192 GPa, Poisson's ratio 0.26."]}, "run_times": {"this_calculation": ["The learned potential PET-OMat, finite-difference Hessian to precondition DFT's relaxation, 9 runs (16 atoms): 10 to 13 s each on 4 vCPUs (AMD EPYC), summing to 1.8 min.", "VASP, r²SCAN relaxation in a fixed cell for the elastic constants, 9 runs (16 atoms, 96 k-points): from 3.4 min (2 steps) to 18 min (4 steps) on 16 vCPUs, summing to 67 min.", "Together these used 18 vCPU-hours."]}}